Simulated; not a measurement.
{"title": "SiHCl₃(g) → SiHCl₂* + Cl*, at the two atoms of one dimer (bare Si and bare Sb) on otherwise H-covered Si(001)-2×1", "sort": "dissociative adsorption", "process": "epitaxy on Si from the vapour, or its doping, pretreatment or contamination", "equation": "SiHCl₃(g) → SiHCl₂* + Cl*", "surface": "H-covered Si(001)-2×1: rows of dimers, eight to a cell. Each dangling bond bears H, except at the reacting site. The site is the two atoms of one dimer (Si and Sb), which are bare. What it costs to uncover a site isn't counted. In the equation, * marks a group on the surface.", "molecules": ["trichlorosilane"], "series": [{"series": "dissociative adsorption, as the site's atoms change (reaction: SiHCl₃(g) → SiHCl₂* + Cl*; crystal: Si; face: (001)-2×1; cover of the other sites: H; site: the two atoms of one dimer)", "what_changes": "the site's atoms", "here": "at the two atoms of one dimer (bare Si and bare Sb)"}, {"series": "dissociative adsorption, as the reaction changes (crystal: Si; face: (001)-2×1; cover of the other sites: H; at the two atoms of one dimer (bare Si and bare Sb))", "what_changes": "the reaction", "here": "SiHCl₃(g) → SiHCl₂* + Cl*"}], "method": {"slab": "The slab has 7 atomic layers, and was built at the bulk's r²SCAN+rVV10 lattice constants. Its lowest two layers are held, as is the underside's ending of H. The top's reconstruction and cover were chosen, and weren't tested against others. For this record DFT relaxed all but the 64 held atoms of the slab's 158 (Si₁₁₁SbH₄₆), in a periodic cell of 15.37 by 15.37 Å at 90° (2.36 nm²) that is 27.5 Å high.", "dft": "Plane-wave PAW DFT in our DFT code, with a cutoff of 510 eV (around which the plane waves fade out), the single k-point (0.25, 0.25), Gaussian smearing of 0.02 eV and a dipole correction. Each gas is one molecule in a box, at the same cutoff. Structures were converged on r²SCAN+rVV10's own forces, to 0.03 eV/Å unless a doubt says otherwise, by our optimiser, in which a learned potential only chooses the next point. Each energy is then a single point with a search for lower electronic states, magnetic ones included. The values in HSE06-D3(BJ), rev-vdW-DF2 and RPBE are such single points on r²SCAN+rVV10's structures, and not those methods' own minima or saddles. RPBE has no dispersion term, so can put a state that dispersion binds, as it does a large adsorbed molecule, far too high.", "search": "Paths were searched with the potential PET-MAD (PET-MAD-S 1.6, learned from r²SCAN without spin), with D3(BJ) added. From 2 choices of reacting atoms it relaxed 110 poses with the bonds half made, tried to climb from 20 of them to saddles, and drove the bonds from 26 other starts, and found 3 paths, repeats included. The choices were of these sorts: SiHCl₂ goes to the Si atom and Cl to the Sb atom; SiHCl₂ goes to the Sb atom and Cl to the Si atom. 3 of the lowest paths were then tried in DFT. The record gives one that runs downhill from the gas if there is one, and otherwise the lowest, preferring those without side reactions. Each saddle has a negative curvature in DFT, and was followed down on both sides. A lower path, or another reaction altogether, may exist. Any barrier between the gas and the path's start wasn't searched for in DFT.", "clusters": "A value “on a cluster” is the slab's in HSE06-D3(BJ), plus the named method's less HSE06-D3(BJ)'s on H13Cl3SbSi9, which is cut from each structure around the reacting atoms, with H on its 12 cut bonds. A gas is its own cluster. Those runs are our DFT code's, all-electron and scalar-relativistic, with the functionals in x2c-TZVPPall with added diffuse functions, and with no counterpoise correction. Whatever the cluster leaves out, such as most of a molecule's binding by dispersion, stays the hybrid's. As a test of the cut, the change from r²SCAN+rVV10 to HSE06-D3(BJ) in the barrier differs by 0.03 eV between cluster and slab, or 3% of that value.", "zero_point_terms": "They are harmonic, from the vibrations of 13 atoms at and around the reacting bonds, with all the others held. Each is for r²SCAN+rVV10's own states, and needn't suit a method whose value is between others.", "warnings": "The optimiser's points go through the program's interface for dynamics, which can warn of a trajectory's energy whenever the search jumps to an unrelated structure. A real change of electronic state at a given structure shows against its single point, and is then listed as a doubt."}, "known_errors": ["This sort of step missed our check against measurements. Against 3 measured activation energies of hydrides' and HCl's sticking on Si(001) and Ge(001), with zero-point terms added and the lowest of our mechanisms for each, r²SCAN+rVV10 was off by 0.33 eV on average (98% of their mean size), and too low in each. On the same structures the error was 0.26 eV (77%) in HSE06-D3(BJ), 0.21 eV (62%) in rev-vdW-DF2, 0.19 eV (57%) in RPBE. An apparent activation energy of sticking is only a rough measure of the saddle's energy from the gas.", "In 94 random steps of this kind, a second search with two to four times the tries found a path more than 0.1 eV lower, or one with no barrier, in 6, where barriers averaged 1.0 eV. Six slower ones hadn't ended, and neither search can find a mechanism that wasn't among its routes.", "On our structures, mostly of non-metals, VASP's single points repeated 133 of r²SCAN+rVV10's barriers to 0.008 eV on average (1% of their mean size), and 159 reaction energies to 0.012 eV (1%). A finer k-mesh moved such values by under 0.01 eV on average (under 1%), and by 0.17 eV at most.", "Energies are electronic ones, extrapolated to no smearing, with no zero-point, thermal or entropy terms and no spin–orbit coupling. They hold for this slab and coverage, and the slab's size wasn't varied for this case."], "doubts": ["Some of these results are doubtful; see the notes after them."], "reacting_bonds": {"site_and_mechanism": "SiHCl₂ goes to the Si atom and Cl to the Sb atom", "bonds_to_form": ["Si159–Si11", "Cl160–Sb12"], "bonds_to_break": ["Si159–Cl160"]}, "outcome": "One saddle was found on the path.", "values": [{"quantity": "barrier, with further reactions", "definition": "The energy of the saddle less that of the path's start. It isn't that of the equation as written, since other bonds have changed too (in the saddle, Sb12–Si39 and Sb12–Si43 parted; in the path's start, Sb12–Si39 and Sb12–Si43 parted).", "eV": {"r²SCAN+rVV10": 0.99, "HSE06-D3(BJ)": 1.14, "rev-vdW-DF2": 0.78, "RPBE": 1.06, "ωB97M-V on a cluster": 1.31}, "agreement": "The slab's 3 methods with dispersion span 0.36 eV, or 36% of r²SCAN+rVV10's value.", "zero_point_term_to_add_eV": {"r²SCAN+rVV10": -0.04}}, {"quantity": "saddle's energy from the gas, with further reactions", "definition": "The energy of the saddle less that of the reactants apart. It's negative where the saddle lies below the gas's level. It isn't that of the equation as written, since other bonds have changed too (in the saddle, Sb12–Si39 and Sb12–Si43 parted; in the surface before the step, Sb12–Si39 and Sb12–Si43 parted).", "eV": {"r²SCAN+rVV10": 0.62, "HSE06-D3(BJ)": 0.57, "rev-vdW-DF2": 0.41, "RPBE": 1.32, "ωB97M-V on a cluster": 0.82}, "agreement": "The slab's 3 methods with dispersion agree on the sign, and span 0.21 eV, or 34% of r²SCAN+rVV10's value. RPBE, without dispersion, has the same sign as r²SCAN+rVV10.", "zero_point_term_to_add_eV": {"r²SCAN+rVV10": -0.04}}, {"quantity": "reverse barrier, with further reactions", "definition": "The energy of the saddle less that of the path's end. It isn't that of the equation as written, since other bonds have changed too (in the saddle, Sb12–Si39 and Sb12–Si43 parted; in the path's end, Sb12–Si39 and Sb12–Si43 parted).", "eV": {"r²SCAN+rVV10": 0.67, "HSE06-D3(BJ)": 0.8, "rev-vdW-DF2": 0.55, "RPBE": 0.66, "ωB97M-V on a cluster": 0.86}, "agreement": "The slab's 3 methods with dispersion span 0.25 eV, or 37% of r²SCAN+rVV10's value.", "zero_point_term_to_add_eV": {"r²SCAN+rVV10": -0.03}}, {"quantity": "largest rise, with further reactions", "definition": "Each method's own largest rise from one state to a later one, between the reactants and the products, among the states that it calculated. In r²SCAN+rVV10 it's from the path's start to the saddle. It isn't that of the equation as written, since other bonds have changed too (in the saddle, Sb12–Si39 and Sb12–Si43 parted; in the path's start, Sb12–Si39 and Sb12–Si43 parted).", "eV": {"r²SCAN+rVV10": 0.99, "HSE06-D3(BJ)": 1.14, "rev-vdW-DF2": 0.78, "RPBE": 1.32, "ωB97M-V on a cluster": 1.31}, "agreement": "The slab's 3 methods with dispersion span 0.36 eV, or 36% of r²SCAN+rVV10's value.", "zero_point_term_to_add_eV": {"r²SCAN+rVV10": -0.04}}, {"quantity": "reaction energy, with further reactions", "definition": "The energy of the path's end less that of the reactants apart. It's negative where the step releases energy. The product is the minimum in which this path ends, and may not be the lowest. It isn't that of the equation as written, since other bonds have changed too (in the path's end, Sb12–Si39 and Sb12–Si43 parted; in the surface before the step, Sb12–Si39 and Sb12–Si43 parted).", "eV": {"r²SCAN+rVV10": -0.05, "HSE06-D3(BJ)": -0.23, "rev-vdW-DF2": -0.14, "RPBE": 0.66, "ωB97M-V on a cluster": -0.04}, "agreement": "The slab's 3 methods with dispersion agree on the sign, and span 0.18 eV. RPBE, without dispersion, has the opposite sign to r²SCAN+rVV10.", "zero_point_term_to_add_eV": {"r²SCAN+rVV10": 0.0}}], "notes": ["Where two minima follow each other on the path, the saddle between them wasn't located. They can differ in conformation or in bonding.", "No rate is given, since the barrier or the vibrations that were calculated don't support one."], "states": {"about": "All of these are r²SCAN+rVV10's, unless a key names another method. An atom's number is its place in the cell, and a bonded neighbour is any atom within about 1.3 times the sum of the covalent radii, which at a saddle can be a mere contact. Energies count from the surface before the step, with any arriving gas far away. An imaginary wavenumber is from DFT's curvature along a direction that the optimiser's model gave, so its size is a lower limit. Stiff vibrations are the harmonic ones above 1300 cm⁻¹, of the atoms around the reacting bonds alone. Bader's charges are left out where their basins were doubtful, and on a slab with covalent bonds between like atoms, where their signs can mislead. Löwdin's are on another scale, and are too positive by the electrons that their orbitals miss, as their mean shows. Atoms' moments are Hirshfeld's. A slab's gap and edges are those of the whole thin slab at its k-points, surface states and underside included, so they aren't the material's own. Those points omit Γ, so they can overstate even the slab's gap, and serve only to compare states. Where a molecule has no bound empty level, its LUMO is a state of its box. The dipole is the whole cell's, and is positive where its positive end is on top.", "in_order": [{"state": "the surface before the step", "is": "a minimum", "bonded_neighbours_Å": {"Si11": "Si27 2.34, Si23 2.34, Sb12 2.66", "Sb12": "Si24 2.61, Si28 2.61, Si11 2.66"}, "loewdin_charges_e": {"Si11": 0.02, "Sb12": 0.1, "mean of all atoms": 0.04}, "moments_muB": {"cell": 1.0, "Si11": 0.61}, "gap_eV": {"r²SCAN+rVV10": 1.26, "HSE06-D3(BJ)": 1.57}, "band_edges_from_the_vacuum_eV": {"r²SCAN+rVV10": {"highest_filled": -5.11, "lowest_empty": -3.85}, "HSE06-D3(BJ)": {"highest_filled": -5.28, "lowest_empty": -3.71}}, "dipole_e_Å": 0.17}, {"state": "the arriving gas", "is": "a molecule of SiHCl₃", "lengths_Å": {"Si159–Cl160": 2.03}, "stiff_vibrations_per_cm": [2303], "bonded_neighbours_Å": {"Si159": "H163 1.47, Cl162 2.03, Cl160 2.03, Cl161 2.03", "Cl160": "Si159 2.03"}, "loewdin_charges_e": {"Si159": 1.09, "Cl160": -0.22, "mean of all atoms": 0.07}, "homo_lumo_gap_eV": {"r²SCAN+rVV10": 7.45, "HSE06-D3(BJ)": 8.21}}, {"state": "the path's start", "is": "a minimum", "energy_eV": -0.37, "lengths_Å": {"Si159–Si11": 3.67, "Cl160–Sb12": 4.51, "Si159–Cl160": 2.03}, "stiff_vibrations_per_cm": [2278], "bonded_neighbours_Å": {"Si11": "Si23 2.34, Si27 2.34, Sb12 2.65", "Sb12": "Si28 2.61, Si24 2.61, Si11 2.65", "Si159": "H163 1.47, Cl162 2.03, Cl160 2.03, Cl161 2.04", "Cl160": "Si159 2.03"}, "loewdin_charges_e": {"Si11": 0.01, "Sb12": 0.11, "Si159": 1.05, "Cl160": -0.21, "mean of all atoms": 0.04}, "moments_muB": {"cell": 1.0, "Si11": 0.55}, "gap_eV": {"r²SCAN+rVV10": 1.23, "HSE06-D3(BJ)": 1.54}, "dipole_e_Å": 0.06}, {"state": "intermediate 1", "is": "a minimum", "energy_eV": -0.37, "lengths_Å": {"Si159–Si11": 3.67, "Cl160–Sb12": 4.48, "Si159–Cl160": 2.03}}, {"state": "the saddle", "is": "a saddle", "energy_eV": 0.62, "lengths_Å": {"Si159–Si11": 2.35, "Cl160–Sb12": 3.24, "Si159–Cl160": 2.42}, "angles_deg": {"Cl160–Si159–Si11": 81, "Si159–Cl160–Sb12": 92}, "imaginary_wavenumber_per_cm": 207, "stiff_vibrations_per_cm": [1942], "bonded_neighbours_Å": {"Si11": "Si27 2.34, Si23 2.35, Si159 2.35, Sb12 2.64", "Sb12": "Si24 2.59, Si28 2.62, Si11 2.64", "Si159": "H163 1.52, Cl162 2.07, Cl161 2.08, Cl160 2.42, Si11 2.35", "Cl160": "Si159 2.42"}, "loewdin_charges_e": {"Si11": 0.05, "Sb12": 0.24, "Si159": 0.81, "Cl160": -0.38, "mean of all atoms": 0.04}, "moments_muB": {"cell": 1.0, "Sb12": 0.18, "Cl160": 0.12}, "gap_eV": {"r²SCAN+rVV10": 0.16, "HSE06-D3(BJ)": 0.38}, "dipole_e_Å": -0.7}, {"state": "the path's end", "is": "a minimum", "energy_eV": -0.05, "lengths_Å": {"Si159–Si11": 2.34, "Cl160–Sb12": 2.54, "Si159–Cl160": 3.79}, "stiff_vibrations_per_cm": [2195], "bonded_neighbours_Å": {"Si11": "Si159 2.34, Si27 2.35, Si23 2.35, Sb12 2.63", "Sb12": "Cl160 2.54, Si24 2.61, Si11 2.63, Si28 2.74", "Si159": "H163 1.48, Cl162 2.05, Cl161 2.05, Si11 2.34", "Cl160": "Sb12 2.54"}, "loewdin_charges_e": {"Si11": -0.01, "Sb12": 0.44, "Si159": 0.8, "Cl160": -0.4, "mean of all atoms": 0.04}, "moments_muB": {"cell": 1.0, "Sb12": 0.3, "Si28": 0.22, "Cl160": 0.22}, "gap_eV": {"r²SCAN+rVV10": 0.71, "HSE06-D3(BJ)": 1.07}, "dipole_e_Å": -0.35}]}, "structures": {"about": "Positions in Å of the reacting groups and the atoms that hold them, with the vacuum along +z. The slab is periodic in its plane, so two bonded atoms may be printed a cell apart. The minima and saddles are r²SCAN+rVV10's.", "the path's start": "Si11 8.38 7.69 14.94; Sb12 10.98 7.69 15.43; Si23 7.79 5.75 13.77; Si24 11.42 5.74 13.75; Si27 7.79 9.62 13.76; Si28 11.42 9.63 13.76; Si159 6.14 8.47 17.74; Cl160 7.95 9.07 18.47; Cl161 6.09 6.44 17.64; Cl162 4.68 9.12 18.99; H163 5.93 9.05 16.41", "the saddle": "Si11 8.31 7.70 14.98; Sb12 10.92 7.70 15.36; Si23 7.78 5.75 13.78; Si24 11.42 5.73 13.74; Si27 7.77 9.62 13.75; Si28 11.45 9.68 13.72; Si159 7.19 7.60 17.05; Cl160 9.11 6.24 17.61; Cl161 5.97 5.96 17.47; Cl162 7.63 8.91 18.59; H163 6.04 8.42 16.48", "the path's end": "Si11 8.25 7.70 14.98; Sb12 10.85 7.65 15.41; Si23 7.77 5.73 13.79; Si24 11.42 5.70 13.78; Si27 7.79 9.63 13.74; Si28 11.45 9.72 13.72; Si159 7.10 8.02 16.99; Cl160 10.41 6.23 17.47; Cl161 6.40 6.26 17.80; Cl162 8.23 9.05 18.35; H163 5.91 8.86 16.72"}, "notes_on_the_results": {"doubts": ["As the surface before the step was relaxed, Sb12–Si39 and Sb12–Si43 parted, so it may differ from its description.", "Another proposed path, which might be lower, came to nothing in DFT. It reacted in another way first."]}, "run_times": ["relaxations with the learned potential PET-MAD and D3(BJ) (158 atoms): 91 s on 8 vCPUs (AMD EPYC).", "search for the step's paths with the learned potential PET-MAD and D3(BJ) (163 atoms): 3,936 s on 16 vCPUs (AMD EPYC).", "r²SCAN+rVV10 relaxation in our DFT code, with the learned potential PET-MAD choosing the steps, 4 runs (158 to 163 atoms): 223 to 665 s each on 16 vCPUs (AMD EPYC, Intel Xeon).", "r²SCAN+rVV10 single point in our DFT code, with a search for lower electronic states, 8 runs (158 to 163 atoms): 164 to 667 s each on 16 vCPUs (AMD EPYC, Intel Xeon, Intel Xeon 6975P-C).", "r²SCAN+rVV10 relaxation of a molecule in our DFT code, with the learned potential PET-MAD choosing the steps (5 atoms): 15 s on 8 vCPUs (AMD EPYC).", "r²SCAN+rVV10 single point of a molecule in our DFT code, with a search for lower electronic states (5 atoms): 18 s on 8 vCPUs (AMD EPYC).", "r²SCAN+rVV10 search for saddles and their ends in our DFT code, with the learned potential PET-MAD choosing the steps (163 atoms): 27,103 s on 16 vCPUs (AMD EPYC).", "rev-vdW-DF2 single point of a molecule in our DFT code, with a search for lower electronic states (5 atoms): 12 s on 8 vCPUs (AMD EPYC).", "RPBE single point of a molecule in our DFT code, with a search for lower electronic states (5 atoms): 7 s on 8 vCPUs (AMD EPYC).", "HSE06-D3(BJ) single point of a molecule in our DFT code, with a search for lower electronic states (5 atoms): 16 s on 8 vCPUs (AMD EPYC).", "rev-vdW-DF2 single point in our DFT code, with a search for lower electronic states (158 atoms): 101 s on 16 vCPUs (AMD EPYC).", "RPBE single point in our DFT code, with a search for lower electronic states (158 atoms): 80 s on 16 vCPUs (AMD EPYC).", "HSE06-D3(BJ) single point in our DFT code, with a search for lower electronic states (158 atoms): 26 s on one H200.", "rev-vdW-DF2 single points on 3 structures in our DFT code, with a search for lower electronic states (163 atoms): 464 s on 16 vCPUs (AMD EPYC).", "RPBE single points on 3 structures in our DFT code, with a search for lower electronic states (163 atoms): 351 s on 16 vCPUs (AMD EPYC).", "HSE06-D3(BJ) single points on 3 structures in our DFT code, with a search for lower electronic states (163 atoms): 67 s on one H200.", "r²SCAN+rVV10 force constants by finite differences in our DFT code, 4 runs (158 to 163 atoms): 1,767 to 6,286 s each on 16 vCPUs (AMD EPYC, Intel Xeon).", "r²SCAN+rVV10 force constants by finite differences in our DFT code (5 atoms): 65 s on 8 vCPUs (AMD EPYC).", "search for the lowest product with the learned potential PET-MAD and D3(BJ) (163 atoms): 327 s on 16 vCPUs (Intel Xeon).", "single points of a molecule or a capped cluster in HSE06-D3(BJ), ωB97M-V, r²SCAN+rVV10, in a triple-zeta basis, in our DFT code, 5 runs (5 to 26 atoms): 5 to 2,108 s each on 8 vCPUs (AMD EPYC, Intel Xeon)."]}